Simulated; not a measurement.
{"formula": "Ag2ZnAlF7", "space_group": "Imma", "property": "dielectric response", "method": {"name": "r²SCAN perturbation theory, at 0 K", "program": "dft", "known_error": "In our tests against measurements, in r²SCAN, electronic permittivities under 5, in transition metals' compounds, were typically 10% off (4 crystals)."}, "notes": ["The indices and the reflectance, at normal incidence, hold well below the gap and above the vibrations, and the polarisability is by Clausius and Mossotti's relation. A single permittivity is a mean over directions, and the single index and the reflectance follow from the mean electronic permittivity. The principal indices are listed lowest first, and the birefringence is their spread.", "Tensors have x along a and y in the plane of a and b, and a Born tensor is that of the atom at its site's listed position, with a row for each direction of the field. An element's sites are numbered in the structure's order.", "The listed frequencies are harmonic, at Γ and transverse, with each degenerate set given once, and a negative one is imaginary. Stability away from Γ wasn't calculated.", "The remaining notes are on the crystal's structure and ground state.", "r²SCAN puts Cu's and Ag's filled d levels too high, so such a compound's gap is typically 1 to 2 eV too narrow, and can close."], "caution": "Some of these results are doubtful; see the notes after them.", "structure": {"cell": {"a": 7.204, "b": 10.119, "c": 7.611}, "sites": [["Ag", "4a", 0, 0, 0], ["Ag", "4c", 0.25, 0.25, 0.25], ["Zn", "4d", 0.25, 0.25, 0.75], ["Al", "4b", 0, 0, 0.5], ["F", "4e", 0, 0.25, 0.8639], ["F", "8h", 0, 0.0868, 0.2893], ["F", "16j", 0.1801, 0.1105, 0.5718]], "relaxed_in": "r²SCAN", "starting_structure": "a calculated one from the Materials Cloud three-dimensional crystals database, as copied in the data set Massive Atomic Diversity"}, "values": {"static_permittivity": null, "electronic_permittivity": 2.51, "ionic_permittivity": null, "refractive_index": 1.58, "principal_refractive_indices": [1.581, 1.585, 1.587], "birefringence": 0.006, "reflectance_below_the_gap": 0.051, "electronic_polarisability_Å3_per_formula_unit": 11.1, "static_permittivity_tensor": null, "electronic_permittivity_tensor": [[2.52, 0, 0], [0, 2.51, 0], [0, 0, 2.5]], "born_charges_e": [{"site": "Ag1", "mean": 1.38, "tensor": [[1.39, 0, 0], [0, 1.34, 0.06], [0, 0.02, 1.42]]}, {"site": "Ag2", "mean": 1.37, "tensor": [[1.47, 0, -0.14], [0, 1.43, 0], [-0.12, 0, 1.2]]}, {"site": "Zn", "mean": 2.31, "tensor": [[2.26, 0, -0.13], [0, 2.28, 0], [-0.05, 0, 2.4]]}, {"site": "Al", "mean": 3.03, "tensor": [[3.08, 0, 0], [0, 3.01, -0.22], [0, -0.19, 2.99]]}, {"site": "F1", "mean": -1.18, "tensor": [[-1.43, 0, 0], [0, -1.1, 0], [0, 0, -1.01]]}, {"site": "F2", "mean": -1.15, "tensor": [[-1.02, 0, 0], [0, -1.11, 0.13], [0, 0.13, -1.33]]}, {"site": "F3", "mean": -1.15, "tensor": [[-1.18, -0.21, -0.09], [-0.21, -1.18, -0.23], [-0.1, -0.23, -1.09]]}], "infrared_active_frequencies_cm-1": [-12, -4, 42, 47, 67, 68, 71, 86, 95, 108, 133, 137, 142, 161, 162, 179, 206, 231, 242, 250, 267, 287, 306, 359, 364, 400, 412, 427, 443, 530, 530, 602, 607, 621], "permittivity_that_each_adds": null, "other_optical_frequencies_cm-1": [-16, 52, 64, 84, 133, 133, 136, 138, 150, 167, 170, 204, 215, 245, 280, 280, 325, 328, 336, 339, 343, 389, 419, 420, 446, 538, 571, 599, 617], "highest_polar_longitudinal_frequency_cm-1": 681}, "ground_state": {"method": "r²SCAN", "program": "dft", "energy_above_hull_meV_per_atom": 1, "magnetic_order": "none"}, "notes_on_the_results": {"notes": ["The static permittivity is too unsure to count as a result. A polar vibration, at 12i cm⁻¹, is too near zero to tell whether the crystal would distort, since for such a vibration a real frequency under 20 cm⁻¹ can't be told from an imaginary one. From the electrons and the real vibrations alone, the static permittivity would be 7.25 along a, 11.3 along b and 8.39 along c, with a mean of 8.99.", "The lowest optical vibration's kinetic energy is 100% F, and the highest one's 55% F and 45% Al.", "By site, the lowest vibration's kinetic energy is 61% F3 and 39% F2.", "The structure's symmetry forbids piezoelectricity."]}, "run_times": {"this_property": ["r²SCAN DFPT Γ-point phonons, permittivity and Born charges with their ground state (22 atoms, 72 k-points, further k-points of its own for the field's response): 2.7 min on 16 vCPUs (AMD EPYC)."]}}